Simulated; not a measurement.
{"formula": "PbCdGeO5", "space_group": "C2/c", "property": "Bader charges", "method": {"name": "r²SCAN, with Bader's analysis of the density", "program": "our DFT code", "known_error": "In our tests on over 100 crystals, our DFT code's and VASP's mean charges of an element differed by 0.01 e in the median, and by about 0.3 e at most, in perchlorates, where our DFT code's match a calculation with all the electrons."}, "notes": ["Sites are numbered by element in the order of the structure's list, and are given only where an element's atoms differ by 0.05 e or more.", "A Bader charge is not an oxidation state: in a salt it's usually smaller, and in an alloy it also counts how the atoms share the space.", "Our own script averages the atoms' charges, and gives any maximum of the density on a bond between two like atoms of a non-metal or metalloid to those atoms.", "The values leave out spin–orbit coupling.", "The remaining notes are on the crystal's structure and ground state.", "The gap of an oxide of Zn, Cd, In or tetravalent Sn in r²SCAN is often half the real one."], "structure": {"cell": {"a": 6.891, "b": 9.118, "c": 7.487, "beta": 113.32}, "sites": [["Pb", "4a", 0, 0, 0], ["Cd", "4e", 0, 0.34, 0.25], ["Ge", "4e", 0, 0.6783, 0.25], ["O", "4e", 0, 0.1012, 0.25], ["O", "8f", 0.1282, 0.211, 0.6381], ["O", "8f", 0.166, 0.4466, 0.9229]], "relaxed_in": "r²SCAN", "starting_structure": "a calculated one from the Alexandria database"}, "values": {"mean_charges_e": {"Pb": 2.23, "Cd": 1.39, "Ge": 2.44, "O": -1.21}, "charges_of_unlike_sites_e": {"O1": -1.1, "O2": -1.24, "O3": -1.24}, "mean_basin_volumes_Å3": {"Pb": 13.4, "Cd": 15.5, "Ge": 8.1, "O": 14.2}}, "ground_state": {"method": "r²SCAN", "program": "our DFT code", "energy_above_hull_meV_per_atom": 27, "magnetic_order": "none"}, "run_times": {"this_property": ["Our DFT code, r²SCAN single point with Bader charges (16 atoms, 175 k-points): 10 s on 16 vCPUs (Intel Xeon)."]}}